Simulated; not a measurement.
{"formula": "RhPdZn2", "space_group": "Fm-3m", "property": "orbital make-up of the electronic states", "method": {"name": "r²SCAN, with Löwdin's projections of the states", "program": "our DFT code", "known_error": "In our tests on 61 crystals, our DFT code and VASP agreed within 0.05 eV on a centre and 1 point on a share nine times in ten, but another choice of orbitals often changes a share by 10 to 60% of itself, and typically moves a centre by 0.1 eV, or by 0.3 for an early metal's d and 0.7 for a metal's p."}, "notes": ["Our DFT code projects the states on free atoms' orbitals, made orthogonal by Löwdin's method, and our own script averages over energy, so counts and shares are approximate.", "A shell's centre is the mean energy of the middle 80% of its filled states, over all its element's atoms, and its marks are the means around their 10% and 90% points. Its count includes its share of the bonds, so a formally empty shell has one too.", "In our tests against measurement (in arXiv:1505.05245 and arXiv:2007.11150), r²SCAN put the d states of Zn and Cd 1.6 to 3.2 eV too high.", "Energies are from the Fermi level, and states are counted down to −12 eV, or −17 for Zn 3d. A shell may have gaps between its marks, so its centre is a mean and needn't be a level. Weight in a distant band can pull a mark far out, and the centre too.", "Densities of states are of both spins, and are converged to about 5%, except beside narrow peaks and in dips. Those at the Fermi level are averaged over about 0.1 eV, so beside a steep edge they take in its tail.", "The rest of the states lies in shells that aren't named, such as most elements' outer s, or in no orbital, as between the atoms. Most metals' empty p shells aren't projected on, so their neighbours' counts and shares take in part of that weight."], "structure": {"cell": {"a": 6.005}, "sites": [["Rh", "4a", 0, 0, 0], ["Pd", "4b", 0.5, 0.5, 0.5], ["Zn", "8c", 0.25, 0.25, 0.25]], "relaxed_in": "r²SCAN", "starting_structure": "a calculated one from the Alexandria database"}, "values": {"filled_shells": {"Rh 4d": {"electrons_per_atom": 8.8, "centre_eV": -1.88, "lower_mark_eV": -4.6, "upper_mark_eV": -0.7}, "Pd 4d": {"electrons_per_atom": 9.5, "centre_eV": -3.07, "lower_mark_eV": -5.4, "upper_mark_eV": -1.3}, "Zn 3d": {"electrons_per_atom": 10.0, "centre_eV": -6.97, "lower_mark_eV": -7.3, "upper_mark_eV": -6.0}}, "states_at_the_fermi_level_per_eV_per_atom": 0.24, "mean_states_per_eV_per_atom_in_ranges_from_the_fermi_level": {"−1.5 to 0 eV": 0.97, "−0.3 to 0 eV": 0.39, "0 to 0.3 eV": 0.15, "0 to 1.5 eV": 0.25}, "shares_at_the_fermi_level_percent": {"Rh 4d": 49, "Pd 4d": 17, "Zn 3d": 2, "the rest": 32}, "states_at_the_fermi_level_per_eV_per_atom_of_its_element": {"Rh 4d": 0.47, "Pd 4d": 0.16, "Zn 3d": 0.009}}, "ground_state": {"method": "r²SCAN", "program": "our DFT code", "energy_above_hull_meV_per_atom": 7, "magnetic_order": "none"}, "notes_on_the_results": {"notes": ["Within 1.5 eV of the Fermi level the density of states, per eV and atom and averaged over about 0.1 eV, is highest (2.81) at −1.10 eV. It stays above half of that from −1.23 to −0.93 eV. Within 1.5 eV of the Fermi level it is lowest (0.14) at +0.50 eV.", "The remaining notes are on the crystal's structure and ground state.", "The crystal lies 7 meV per atom above another structure of this formula, one from OQMD in space group P4/mmm."]}, "run_times": {"this_property": ["Our DFT code, r²SCAN single point with density of states (4 atoms, 10×10×10 k-mesh, 19×19×19 k-mesh for the density of states): 15 s on 4 vCPUs (Intel Xeon)."]}}